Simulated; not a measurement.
{"series": "Mn on C's site in 3C-SiC, at each charge, as a scatterer of heat", "what_changes": "the charge", "about": "These values are gathered from the members' own records, and the series may have further members that aren't given here. A pair of members is compared in the methods that have both. The methods disagree on it if two put it in opposite orders, each by more than any stated margin, and it's otherwise too close to tell if one is within that margin. Signs are counted likewise. A percentage is null where the mean size is within the margin. Agreement between methods doesn't show that they're right.", "quantities": [{"quantity": "the thermal resistivity that 1e20 defects per cm³ add at 300 K, in m K/kW", "methods_and_checks": ["Each value is from VASP's force constants in that method, our T-matrix for one defect, and phono3py's Boltzmann equation, with our own sum over the three lowest branches. HSE06 and PBEsol take part of their force constants from r²SCAN, so the three aren't independent. Scattering by free carriers is left out, and for dopants that give them the measured added resistivity is typically four times r²SCAN's. For other impurities r²SCAN's is typically off by a factor of 1.6, either way. Both missed our pass mark of 1.5. Defects nearly always lower the conductivity, so the tally of signs says little here."], "members": [{"member": "a charge of +2", "note": "In r²SCAN the guest has moved 1.4 Å off the site of the C that it replaces, so it isn't a plain substitution, and is more like an interstitial beside a vacancy.", "r²SCAN": 4.44, "HSE06": 4.37, "PBEsol": 5.13}, {"member": "a charge of +1", "note": "In r²SCAN the guest has moved 1.1 Å off the site of the C that it replaces, so it isn't a plain substitution, and is more like an interstitial beside a vacancy.", "r²SCAN": 3.66, "HSE06": 3.91, "PBEsol": 4.61}], "agreement": {"all methods": {"on_each_member's_sign": {"agree": 2, "disagree": 0}, "on_each_pair's_order": {"agree": 1, "disagree": 0}}, "HSE06 against r²SCAN": {"on_each_member's_sign": {"agree": 2, "disagree": 0}, "on_each_pair's_order": {"agree": 1, "disagree": 0}, "mean_difference": 0.09, "mean_absolute_difference_as_percent_of_the_mean_size": 4.0, "mean_absolute_difference_in_changes_between_members_as_percent_of_their_mean_size": 41.0}, "PBEsol against r²SCAN": {"on_each_member's_sign": {"agree": 2, "disagree": 0}, "on_each_pair's_order": {"agree": 1, "disagree": 0}, "mean_difference": 0.82, "mean_absolute_difference_as_percent_of_the_mean_size": 20.2, "mean_absolute_difference_in_changes_between_members_as_percent_of_their_mean_size": 33.3}}}, {"quantity": "the fall in the conductivity, as a mean over directions, at 300 K with 1e20 defects per cm³, in per cent", "methods_and_checks": ["Each value is from VASP's force constants in that method, our T-matrix for one defect, and phono3py's Boltzmann equation, with our own sum over the three lowest branches. HSE06 and PBEsol take part of their force constants from r²SCAN, so the three aren't independent. Scattering by free carriers is left out, and for dopants that give them the measured added resistivity is typically four times r²SCAN's. For other impurities r²SCAN's is typically off by a factor of 1.6, either way. Both missed our pass mark of 1.5. Defects nearly always lower the conductivity, so the tally of signs says little here."], "members": [{"member": "a charge of +2", "note": "In r²SCAN the guest has moved 1.4 Å off the site of the C that it replaces, so it isn't a plain substitution, and is more like an interstitial beside a vacancy.", "r²SCAN": 67.9, "HSE06": 69.3, "PBEsol": 70.4}, {"member": "a charge of +1", "note": "In r²SCAN the guest has moved 1.1 Å off the site of the C that it replaces, so it isn't a plain substitution, and is more like an interstitial beside a vacancy.", "r²SCAN": 63.6, "HSE06": 66.9, "PBEsol": 68.1}], "agreement": {"margin": 1.0, "all methods": {"on_each_member's_sign": {"agree": 2, "disagree": 0}, "on_each_pair's_order": {"agree": 1, "disagree": 0}}, "HSE06 against r²SCAN": {"on_each_member's_sign": {"agree": 2, "disagree": 0}, "on_each_pair's_order": {"agree": 1, "disagree": 0}, "mean_difference": 2.35, "mean_absolute_difference_as_percent_of_the_mean_size": 3.6, "mean_absolute_difference_in_changes_between_members_as_percent_of_their_mean_size": 44.2}, "PBEsol against r²SCAN": {"on_each_member's_sign": {"agree": 2, "disagree": 0}, "on_each_pair's_order": {"agree": 1, "disagree": 0}, "mean_difference": 3.5, "mean_absolute_difference_as_percent_of_the_mean_size": 5.3, "mean_absolute_difference_in_changes_between_members_as_percent_of_their_mean_size": 46.5}}}, {"quantity": "the guest's mean stiffness against being moved alone, as a change in per cent from that of the atom that it replaces", "methods_and_checks": ["Each value is from VASP's force constants in that method, our T-matrix for one defect, and phono3py's Boltzmann equation, with our own sum over the three lowest branches. HSE06 and PBEsol take part of their force constants from r²SCAN, so the three aren't independent. Scattering by free carriers is left out, and for dopants that give them the measured added resistivity is typically four times r²SCAN's. For other impurities r²SCAN's is typically off by a factor of 1.6, either way. Both missed our pass mark of 1.5."], "members": [{"member": "a charge of +2", "note": "In r²SCAN the guest has moved 1.4 Å off the site of the C that it replaces, so it isn't a plain substitution, and is more like an interstitial beside a vacancy.", "r²SCAN": -16.0, "HSE06": -18.0, "PBEsol": -12.0}, {"member": "a charge of +1", "note": "In r²SCAN the guest has moved 1.1 Å off the site of the C that it replaces, so it isn't a plain substitution, and is more like an interstitial beside a vacancy.", "r²SCAN": -24.0, "HSE06": -30.0, "PBEsol": -25.0}], "agreement": {"margin": 2.0, "all methods": {"on_each_member's_sign": {"agree": 2, "disagree": 0}, "on_each_pair's_order": {"agree": 1, "disagree": 0}}, "HSE06 against r²SCAN": {"on_each_member's_sign": {"agree": 2, "disagree": 0}, "on_each_pair's_order": {"agree": 1, "disagree": 0}, "mean_difference": -4.0, "mean_absolute_difference_as_percent_of_the_mean_size": 20.0, "mean_absolute_difference_in_changes_between_members_as_percent_of_their_mean_size": 50.0}, "PBEsol against r²SCAN": {"on_each_member's_sign": {"agree": 2, "disagree": 0}, "on_each_pair's_order": {"agree": 1, "disagree": 0}, "mean_difference": 1.5, "mean_absolute_difference_as_percent_of_the_mean_size": 12.5, "mean_absolute_difference_in_changes_between_members_as_percent_of_their_mean_size": 62.5}}}]}